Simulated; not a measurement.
{"title": "Sb in place of As, by its depth in AlAs(001)-c(4×4)β", "sort": "surface segregation", "process": "epitaxy on AlAs from the vapour, or its doping, pretreatment or contamination", "equation": "Sb (deep) + As (shallow) → Sb (shallow) + As (deep)", "surface": "AlAs(001)-c(4×4)β: blocks of three As dimers on a whole layer of As. It is clean.", "series": [{"series": "surface segregation, as the crystal changes (dopant: Sb; its sublattice: anion sites; face: (001)-c(4×4)β; cover: none)", "what_changes": "the crystal", "here": "AlAs"}, {"series": "surface segregation, as the face changes (dopant: Sb; its sublattice: anion sites; crystal: AlAs; cover: none)", "what_changes": "the face", "here": "(001)-c(4×4)β"}, {"series": "surface segregation, as the dopant changes (its sublattice: anion sites; crystal: AlAs; face: (001)-c(4×4)β; cover: none)", "what_changes": "the dopant", "here": "Sb"}], "method": {"slab": "The slab has 14 atomic layers, and was built at the bulk's r²SCAN+rVV10 lattice constants. Its lowest two layers are held, as is the underside's ending of H on three dangling bonds in four. The top's reconstruction and cover were chosen, and weren't tested against others. The dopant was relaxed from the lattice's sites. No other form, such as an interstitial, was searched for. For this record DFT relaxed all but the 28 held atoms of the slab's 122 (Al₄₈SbAs₆₁H₁₂), in a periodic cell of 11.33 by 11.33 Å at 90° (1.28 nm²) that is 32.5 Å high.", "dft": "Plane-wave PAW DFT in our DFT code, with a cutoff of 510 eV (around which the plane waves fade out), a 2×2 mesh of k-points shifted from Γ by 0.5 and 0.5 of a step, Gaussian smearing of 0.02 eV and a dipole correction. Structures were converged on r²SCAN+rVV10's own forces, to 0.03 eV/Å unless a doubt says otherwise, by our optimiser, in which a learned potential only chooses the next point. Each energy is then a single point with a search for lower electronic states, magnetic ones included. The values in HSE06-D3(BJ), rev-vdW-DF2, RPBE and ωB97M-V are such single points on r²SCAN+rVV10's structures, and not those methods' own minima or saddles. RPBE has no dispersion term, so can put a state that dispersion binds, as it does a large adsorbed molecule, far too high.", "search": "Each slab was relaxed by DFT from the built lattice, with no search for rebuilt forms, so a lower form may exist."}, "known_errors": ["This sort of step missed our check against measurements. Against 6 measured segregation enthalpies on Si(001) and Ge(001), r²SCAN+rVV10 was off by 0.29 eV on average (53% of their mean size), and too low in 4. On the same structures the error was 0.30 eV (53%) in HSE06-D3(BJ), 0.26 eV (47%) in rev-vdW-DF2, 0.28 eV (51%) in RPBE. Of 9 differences over 0.3 eV between those cases, r²SCAN+rVV10 had the right sign in 8, and was off by 0.39 eV (72%) on average. The references are all one laboratory's, from growth that may not have reached equilibrium, and no compound was checked.", "On our structures, mostly of non-metals, VASP's single points repeated 133 of r²SCAN+rVV10's barriers to 0.008 eV on average (1% of their mean size), and 159 reaction energies to 0.012 eV (1%). A finer k-mesh moved such values by under 0.01 eV on average (under 1%), and by 0.17 eV at most.", "Segregation energies can depend more on the k-mesh than that average, where the dopant gives a carrier. A dopant can also give its carrier to the surface's own states, and its energy then needn't have levelled off by the deep reference's layer.", "Energies are electronic ones, extrapolated to no smearing, with no zero-point, thermal or entropy terms and no spin–orbit coupling. They hold for this slab and coverage, and the slab's size wasn't varied for this case."], "values": [{"quantity": "segregation energy to the top atomic layer", "definition": "The neutral slab's energy with the Sb atom there, less that with it in the eighth atomic layer, so it's negative where the shallower site is favoured. There is one Sb atom to 128 Å² of the face, so neither state is the dilute bulk's. Where a layer has several such sites, the lowest counts.", "eV": {"r²SCAN+rVV10": -1.15, "HSE06-D3(BJ)": -1.06, "rev-vdW-DF2": -1.04, "RPBE": -1.03, "ωB97M-V": -1.11}, "agreement": "The slab's 4 methods with dispersion agree on the sign, and span 0.11 eV, or 10% of r²SCAN+rVV10's value. RPBE, without dispersion, has the same sign as r²SCAN+rVV10."}, {"quantity": "segregation energy to the second atomic layer (a fourfold site next to two anions)", "definition": "As for the value before, at this site.", "eV": {"r²SCAN+rVV10": -0.54, "HSE06-D3(BJ)": -0.49, "rev-vdW-DF2": -0.49, "RPBE": -0.5, "ωB97M-V": -0.51}, "agreement": "The slab's 4 methods with dispersion agree on the sign, and span 0.05 eV, or 9% of r²SCAN+rVV10's value. RPBE, without dispersion, has the same sign as r²SCAN+rVV10."}, {"quantity": "segregation energy to the second atomic layer (a threefold site next to one anion)", "definition": "As for the value before, at this site.", "eV": {"r²SCAN+rVV10": -0.63, "HSE06-D3(BJ)": -0.57, "rev-vdW-DF2": -0.59, "RPBE": -0.57, "ωB97M-V": -0.59}, "agreement": "The slab's 4 methods with dispersion agree on the sign, and span 0.06 eV, or 10% of r²SCAN+rVV10's value. RPBE, without dispersion, has the same sign as r²SCAN+rVV10."}, {"quantity": "segregation energy to the fourth atomic layer", "definition": "As for the value before, at this site.", "eV": {"r²SCAN+rVV10": -0.2, "HSE06-D3(BJ)": -0.19, "rev-vdW-DF2": -0.17, "RPBE": -0.18, "ωB97M-V": -0.2}, "agreement": "The slab's 4 methods with dispersion agree on the sign, and span 0.03 eV, or 15% of r²SCAN+rVV10's value. RPBE, without dispersion, has the same sign as r²SCAN+rVV10."}, {"quantity": "segregation energy to the sixth atomic layer", "definition": "As for the value before, at this site.", "eV": {"r²SCAN+rVV10": 0.03, "HSE06-D3(BJ)": 0.04, "rev-vdW-DF2": 0.03, "RPBE": 0.02, "ωB97M-V": 0.04}, "agreement": "The slab's 4 methods with dispersion agree on the sign, and span 0.01 eV."}], "states": {"about": "All of these are r²SCAN+rVV10's, unless a key names another method. An atom's number is its place in the cell, and a bonded neighbour is any atom within about 1.3 times the sum of the covalent radii, which at a saddle can be a mere contact. Bader's charges are left out where their basins were doubtful, and on a slab with covalent bonds between like atoms, where their signs can mislead. Löwdin's are on another scale, and are too positive by the electrons that their orbitals miss, as their mean shows. A slab's gap and edges are those of the whole thin slab at its k-points, surface states and underside included, so they aren't the material's own. Those points omit Γ, so they can overstate even the slab's gap, and serve only to compare states. The dipole is the whole cell's, and is positive where its positive end is on top.", "each": [{"state": "Sb in the top atomic layer", "formula": "Al₄₈SbAs₆₁H₁₂", "forms_relaxed_by_dft": 2, "bonded_neighbours_Å": {"Sb4": "As10 2.67, As11 2.67, As6 2.76"}, "loewdin_charges_e": {"Sb4": 0.33, "mean of all atoms": 0.03}, "gap_eV": {"r²SCAN+rVV10": 1.27, "HSE06-D3(BJ)": 1.73}, "band_edges_from_the_vacuum_eV": {"r²SCAN+rVV10": {"highest_filled": -5.27, "lowest_empty": -3.99}, "HSE06-D3(BJ)": {"highest_filled": -5.5, "lowest_empty": -3.77}}, "dipole_e_Å": -0.3, "positions_Å": "Sb4 6.11 6.11 25.41; As6 8.06 8.06 25.26; As10 7.14 4.25 23.80; As11 4.26 7.14 23.79"}, {"state": "Sb in the second atomic layer (a fourfold site next to two anions)", "formula": "Al₄₈SbAs₆₁H₁₂", "forms_relaxed_by_dft": 1, "bonded_neighbours_Å": {"Sb10": "Al20 2.61, Al18 2.73, As2 2.65, As4 2.67"}, "loewdin_charges_e": {"Sb10": 0.26, "mean of all atoms": 0.03}, "gap_eV": {"r²SCAN+rVV10": 1.25, "HSE06-D3(BJ)": 1.71}, "band_edges_from_the_vacuum_eV": {"r²SCAN+rVV10": {"highest_filled": -5.36, "lowest_empty": -4.11}, "HSE06-D3(BJ)": {"highest_filled": -5.6, "lowest_empty": -3.89}}, "dipole_e_Å": -0.37, "positions_Å": "As2 9.06 3.33 25.45; As4 6.08 6.31 25.36; Sb10 7.08 4.28 23.95; Al18 5.44 2.52 22.67; Al20 8.50 5.66 22.24"}, {"state": "Sb in the second atomic layer (a threefold site next to one anion)", "formula": "Al₄₈SbAs₆₁H₁₂", "forms_relaxed_by_dft": 1, "bonded_neighbours_Å": {"Sb7": "Al18 2.66, Al15 2.67, As1 2.68"}, "loewdin_charges_e": {"Sb7": 0.0, "mean of all atoms": 0.03}, "gap_eV": {"r²SCAN+rVV10": 1.26, "HSE06-D3(BJ)": 1.72}, "band_edges_from_the_vacuum_eV": {"r²SCAN+rVV10": {"highest_filled": -5.37, "lowest_empty": -4.12}, "HSE06-D3(BJ)": {"highest_filled": -5.61, "lowest_empty": -3.9}}, "dipole_e_Å": -0.38, "positions_Å": "As1 5.27 -0.83 25.42; Sb7 4.07 1.37 24.47; Al15 2.74 -0.07 22.67; Al18 5.57 2.66 22.69"}, {"state": "Sb in the fourth atomic layer", "formula": "Al₄₈SbAs₆₁H₁₂", "forms_relaxed_by_dft": 5, "bonded_neighbours_Å": {"Sb25": "Al33 2.63, Al19 2.65, Al18 2.65, Al36 2.65"}, "loewdin_charges_e": {"Sb25": -0.07, "mean of all atoms": 0.03}, "gap_eV": {"r²SCAN+rVV10": 1.28, "HSE06-D3(BJ)": 1.74}, "band_edges_from_the_vacuum_eV": {"r²SCAN+rVV10": {"highest_filled": -5.37, "lowest_empty": -4.09}, "HSE06-D3(BJ)": {"highest_filled": -5.61, "lowest_empty": -3.86}}, "dipole_e_Å": -0.38, "positions_Å": "Al18 5.63 2.51 22.83; Al19 2.51 5.63 22.83; Sb25 4.18 4.18 21.38; Al33 2.72 2.71 19.75; Al36 5.61 5.62 19.67"}, {"state": "Sb in the sixth atomic layer", "formula": "Al₄₈SbAs₆₁H₁₂", "forms_relaxed_by_dft": 2, "bonded_neighbours_Å": {"Sb39": "Al50 2.60, Al32 2.60, Al47 2.61, Al33 2.61"}, "loewdin_charges_e": {"Sb39": -0.06, "mean of all atoms": 0.03}, "gap_eV": {"r²SCAN+rVV10": 1.25, "HSE06-D3(BJ)": 1.72}, "band_edges_from_the_vacuum_eV": {"r²SCAN+rVV10": {"highest_filled": -5.36, "lowest_empty": -4.11}, "HSE06-D3(BJ)": {"highest_filled": -5.6, "lowest_empty": -3.88}}, "dipole_e_Å": -0.37, "positions_Å": "Al32 5.72 -0.09 19.84; Al33 2.70 2.87 19.93; Sb39 4.20 1.41 18.36; Al47 2.70 -0.12 16.88; Al50 5.70 2.87 16.81"}, {"state": "Sb in the eighth atomic layer", "formula": "Al₄₈SbAs₆₁H₁₂", "forms_relaxed_by_dft": 5, "bonded_neighbours_Å": {"Sb58": "Al66 2.61, Al67 2.61, Al52 2.61, Al49 2.61"}, "loewdin_charges_e": {"Sb58": -0.06, "mean of all atoms": 0.03}, "gap_eV": {"r²SCAN+rVV10": 1.25, "HSE06-D3(BJ)": 1.72}, "band_edges_from_the_vacuum_eV": {"r²SCAN+rVV10": {"highest_filled": -5.36, "lowest_empty": -4.11}, "HSE06-D3(BJ)": {"highest_filled": -5.6, "lowest_empty": -3.88}}, "dipole_e_Å": -0.37, "positions_Å": "Al49 11.38 2.70 17.05; Al52 8.36 5.71 17.07; Sb58 9.87 4.21 15.56; Al66 8.39 2.71 14.02; Al67 11.35 5.71 14.02"}]}, "run_times": ["r²SCAN+rVV10 relaxation in our DFT code, with the learned potential PET-MAD choosing the steps, 16 runs (122 atoms): 89 to 506 s each on 16 vCPUs (AMD EPYC, Intel Xeon).", "r²SCAN+rVV10 single point in our DFT code, with a search for lower electronic states, 16 runs (122 atoms): 181 to 631 s each on 16 vCPUs (AMD EPYC, Intel Xeon).", "rev-vdW-DF2 single point in our DFT code, with a search for lower electronic states, 6 runs (122 atoms): 192 to 746 s each on 16 vCPUs (AMD EPYC, AMD EPYC 9755, Intel Xeon).", "RPBE single point in our DFT code, with a search for lower electronic states, 6 runs (122 atoms): 119 to 494 s each on 16 vCPUs (AMD EPYC, Intel Xeon).", "HSE06-D3(BJ) single point in our DFT code, with a search for lower electronic states, 6 runs (122 atoms): 28 to 30 s each on one H100.", "ωB97M-V single point in our DFT code, with a search for lower electronic states, 6 runs (122 atoms): 76 to 81 s each on one H100."]}